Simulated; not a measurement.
{"formula": "Fe4Ir2GaSi", "space_group": "P-4m2", "property": "magnetic ground state among collinear orders", "method": {"name": "r²SCAN", "program": "dft", "known_error": "On metals of V to Ni other than oxides and halides in our tests, it told rightly whether a magnet has a net moment or is an antiferromagnet in 82 of 96, made strong magnets' net moments 14% too large on average, and gave moments to 13 of 22 that have no magnetic order. Its competing phases and elements may have used one too. Put on one zero, their energies agreed within 0.13 meV per atom in nine of ten, but about one magnetic run in fifty ended in another state."}, "notes": ["The moments are spins alone, and a site's is that within a sphere whose radius is about 0.4 of its atom's shortest bond.", "A label such as Fe1 counts that element's sites, in the structure's order.", "The values with spin–orbit coupling rest on a further run, with no atom moved and the spins started along c. All the others leave it out.", "Moments that are too large can reverse the polarisation's sign, as they do in iron.", "r²SCAN puts the magnetic metals Cr, Fe and Co too low in energy beside many of their compounds, so one that has been made can seem unstable, most of all where that element is among its competing phases.", "In our tests r²SCAN made most magnetic metals' net moments too large, a few by over half. A weak moment can be several times too large, and even a large one may not be real."], "caution": "Some of these results are doubtful; see the notes after them.", "values": {"magnetic_order": "ferromagnetic", "kind_of_order_is_decided_in_this_method": true, "net_moment_μB_per_formula_unit": 10.87, "magnetisation_T": 1.26, "site_moments_μB": {"Fe1": 3.01, "Fe2": 2.95, "Fe3": 2.38, "Ir": 0.33, "Ga": -0.05, "Si": -0.05}, "spin_polarisation_at_fermi_level_percent": -27, "with_spin_orbit": {"sizes_of_spin_moments_μB": {"Fe": {"from": 2.38, "to": 3.0}, "Ir": 0.32}, "net_spin_moment_μB_per_formula_unit": 10.82}, "without_it_on_the_same_k_points": {"sizes_of_spin_moments_μB": {"Fe": {"from": 2.36, "to": 3.01}, "Ir": 0.33}, "net_spin_moment_μB_per_formula_unit": 10.81}, "list_of_orders": [{"order": "parallel spins", "energy_meV_per_magnetic_atom": 0}, {"order": "spins opposed in half of the Fe2–Fe3 pairs at 2.52 Å, all of the Fe3–Fe3 pairs at 4.12 Å and 1/3 of the Fe1–Fe3 pairs at 4.86 Å", "energy_meV_per_magnetic_atom": 101}, {"order": "spins opposed in 1/4 of the Fe2–Fe3 pairs at 2.52 Å, half of the Fe3–Fe3 pairs at 4.12 Å and 7/12 of the Fe1–Fe3 pairs at 4.86 Å", "energy_meV_per_magnetic_atom": 129}, {"order": "spins opposed in all of the Fe2–Fe3 pairs at 2.52 Å, none of the Fe3–Fe3 pairs at 4.12 Å and none of the Fe1–Fe3 pairs at 4.86 Å", "energy_meV_per_magnetic_atom": 208}]}, "structure": {"cell": {"a": 4.14, "c": 5.868}, "sites": [["Fe", "1a", 0, 0, 0], ["Fe", "1c", 0.5, 0.5, 0.5], ["Fe", "2g", 0, 0.5, 0.2544], ["Ir", "2g", 0, 0.5, 0.7396], ["Ga", "1b", 0.5, 0.5, 0], ["Si", "1d", 0, 0, 0.5]], "relaxed_in": "r²SCAN", "starting_structure": "a calculated one from the Open Quantum Materials Database"}, "ground_state": {"method": "r²SCAN", "program": "dft", "energy_above_hull_meV_per_atom": 22}, "notes_on_the_results": {"notes": ["By their coarse meshes of k-points, the list's energies can be several meV off.", "The polarisation is averaged over about 0.1 eV, and is negative since it favours the minority spin.", "This is the lowest state found from 14 collinear starts. The list's distances and energies, per Fe, are from rougher runs with fewer k-points, on the structure relaxed from parallel spins. With the two compared states relaxed and with the full k-points, the best other state of short period (spins opposed in 1/4 of the Fe2–Fe3 pairs at 2.52 Å, half of Fe3–Fe3 at 4.12 Å and 3/4 of Fe1–Fe3 at 4.86 Å) lies 139 meV per Fe higher. An order that turns over less often, as with two layers up and two down, or unevenly, as with one spin in four, lies closer to parallel spins, at +90 meV per Fe with the full k-points, but isn't counted as the best other state. At least one more order whose period is longer than the shortest in its direction lies closer too, and isn't counted either. The list leaves out further states, from +147 up."]}}